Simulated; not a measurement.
{"formula": "La2AlN3", "space_group": "C2/c", "property": "dielectric response", "method": {"name": "r²SCAN perturbation theory, at 0 K", "program": "dft", "known_error": "In our tests against measurements, in r²SCAN, electronic permittivities of main-group and closed-shell compounds were typically 4% too high (65 crystals), and static ones from 20 to 40 were 16% off (20, mostly measured at room temperature)."}, "notes": ["The indices and the reflectance, at normal incidence, hold well below the gap and above the vibrations, and the polarisability is by Clausius and Mossotti's relation. A single permittivity is a mean over directions, and the single index and the reflectance follow from the mean electronic permittivity. The principal indices are listed lowest first, and the birefringence is their spread.", "Tensors have x along a and y in the plane of a and b, and a Born tensor is that of the atom at its site's listed position, with a row for each direction of the field. An element's sites are numbered in the structure's order.", "The listed frequencies are harmonic, at Γ and transverse, with each degenerate set given once. Stability away from Γ wasn't calculated.", "The remaining notes are on the crystal's structure and ground state.", "The gap in r²SCAN is typically 20 to 30% too narrow, by our tests."], "caution": "Some of these results are doubtful; see the notes after them.", "values": {"static_permittivity": 35.1, "electronic_permittivity": 7.31, "ionic_permittivity": 27.8, "refractive_index": 2.7, "principal_refractive_indices": [2.637, 2.727, 2.746], "birefringence": 0.109, "reflectance_below_the_gap": 0.212, "electronic_polarisability_Å3_per_formula_unit": 14.9, "static_permittivity_tensor": [[35.8, 0, 1.0], [0, 32.4, 0], [1.0, 0, 37.1]], "electronic_permittivity_tensor": [[6.95, 0, 0.03], [0, 7.54, 0], [0.03, 0, 7.43]], "born_charges_e": [{"site": "La1", "mean": 4.05, "tensor": [[3.69, 0.05, 0.02], [-0.01, 4.18, -0.03], [-0.12, -0.14, 4.3]]}, {"site": "La2", "mean": 4.16, "tensor": [[3.91, -0.07, -0.01], [0.03, 4.09, 0.03], [0.11, 0.22, 4.49]]}, {"site": "Al", "mean": 2.44, "tensor": [[2.26, 0.03, -0.03], [-0.06, 2.61, 0.07], [-0.03, 0.05, 2.45]]}, {"site": "N1", "mean": -3.31, "tensor": [[-3.29, 0, -0.01], [0, -2.95, 0], [0.01, 0, -3.69]]}, {"site": "N2", "mean": -3.37, "tensor": [[-3.43, 0, 0], [0, -3.1, 0], [-0.04, 0, -3.57]]}, {"site": "N3", "mean": -3.69, "tensor": [[-3.48, -0.16, -0.13], [-0.07, -3.84, -0.04], [-0.1, 0.08, -3.74]]}, {"site": "N4", "mean": -3.63, "tensor": [[-3.01, 0.02, 0.15], [-0.03, -4.01, -0.03], [0.16, -0.2, -3.86]]}], "infrared_active_frequencies_cm-1": [75, 81, 103, 107, 116, 133, 145, 151, 155, 163, 191, 199, 236, 243, 268, 278, 296, 304, 376, 388, 400, 420, 432, 446, 474, 500, 536, 563, 569, 593, 678, 719, 865], "permittivity_that_each_adds": [0.12, 0.0, 0.09, 2.12, 0.2, 0.17, 0.36, 2.19, 0.12, 6.35, 5.59, 3.86, 0.01, 2.04, 0.12, 0.01, 0.8, 0.14, 0.01, 0.62, 0.45, 0.18, 0.55, 0.01, 0.07, 0.17, 0.5, 0.07, 0.24, 0.4, 0.02, 0.12, 0.08], "other_optical_frequencies_cm-1": [68, 90, 92, 106, 109, 113, 130, 135, 146, 154, 167, 169, 189, 205, 224, 231, 273, 282, 295, 322, 329, 354, 368, 392, 400, 444, 476, 504, 521, 537, 561, 567, 621, 621, 722, 874], "highest_polar_longitudinal_frequency_cm-1": 888}, "structure": {"cell": {"a": 5.668, "b": 10.857, "c": 11.972, "beta": 92.86}, "sites": [["La", "8f", 0.2434, 0.1053, 0.425], ["La", "8f", 0.2438, 0.206, 0.8502], ["Al", "8f", 0.2363, 0.4994, 0.3347], ["N", "4e", 0, 0.5855, 0.25], ["N", "4e", 0, 0.9995, 0.25], ["N", "8f", 0.178, 0.3285, 0.369], ["N", "8f", 0.2213, 0.0984, 0.0341]], "relaxed_in": "r²SCAN", "starting_structure": "a calculated one from the Alexandria database"}, "ground_state": {"method": "r²SCAN", "program": "dft", "energy_above_hull_meV_per_atom": 0, "magnetic_order": "none"}, "notes_on_the_results": {"notes": ["The k-mesh may be coarse for the vibrations. It wasn't refined further, since a small error in their forces would change the static permittivity by under 4%.", "Of the 27.8 that the ions add to the mean permittivity, 6.35 comes from the vibration at 163 cm⁻¹ (kinetic energy 44% N, 35% La and 20% Al), 5.59 from that at 191 cm⁻¹ (59% N, 23% La and 18% Al) and 3.86 from that at 199 cm⁻¹ (62% N and 30% La). The lowest vibration that adds 0.1 or more is at 75 cm⁻¹ (94% La), and adds 0.12. The polar vibrations' mean frequency, weighted by what each adds and taken over inverse squares, is 175 cm⁻¹.", "The lowest optical vibration's kinetic energy is 87% La, and the highest one's 86% N and 14% Al.", "The structure's symmetry forbids piezoelectricity."]}, "run_times": {"this_property": ["r²SCAN DFPT Γ-point phonons, permittivity and Born charges with their ground state (24 atoms, 48 k-points, further k-points of its own for the field's response): 2.2 min on 16 vCPUs (Intel Xeon)."]}}